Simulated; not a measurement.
{"formula": "CeSi2", "space_group": "I4_1/amd", "property": "orbital make-up of the electronic states", "method": {"name": "r²SCAN, with Löwdin's projections of the states", "program": "our DFT code", "known_error": "In our tests on 61 crystals, our DFT code and VASP agreed within 0.05 eV on a centre and 1 point on a share nine times in ten, but another choice of orbitals often changes a share by 10 to 60% of itself, and typically moves a centre by 0.1 eV, or by 0.3 for an early metal's d and 0.7 for a metal's p."}, "notes": ["Our DFT code projects the states on free atoms' orbitals, made orthogonal by Löwdin's method, and our own script averages over energy, so counts and shares are approximate.", "A shell's centre is the mean energy of the middle 80% of its filled states, over all its element's atoms, and its marks are the means around their 10% and 90% points. Its count includes its share of the bonds, so a formally empty shell has one too.", "Energies are from the Fermi level, and states are counted down to −12 eV, or −17 for Ce 5d and Si 3p. A shell may have gaps between its marks, so its centre is a mean and needn't be a level. Weight in a distant band can pull a mark far out, and the centre too.", "Densities of states are of both spins, and are converged to about 5%, except beside narrow peaks and in dips. Those at the Fermi level are averaged over about 0.1 eV, so beside a steep edge they take in its tail.", "The rest of the states lies in shells that aren't named, such as most elements' outer s, or in no orbital, as between the atoms. Most metals' empty p shells aren't projected on, so their neighbours' counts and shares take in part of that weight.", "The d shell of Ce is wide enough to take in part of the neighbours' states, so its weight in the filled states and at the Fermi level can be too high.", "These states are calculated without spin–orbit coupling, which would split Ce 4f.", "The remaining notes are on the crystal's structure and ground state.", "r²SCAN leaves the 4f electron of trivalent Ce at the Fermi level, which can make an insulator a metal. A partly filled 4f shell has several states in r²SCAN, and a calculation can end in one that is up to 0.1 eV per atom above the lowest.", "r²SCAN can give a metal moments that are too large, or that the real one lacks, and can choose the wrong order."], "caution": "The crystal's structure or ground state is in some doubt; see the notes after the results.", "values": {"filled_shells": {"Ce 5d": {"electrons_per_atom": 2.4, "centre_eV": -2.84, "lower_mark_eV": -8.6, "upper_mark_eV": -0.5}, "Ce 4f": {"electrons_per_atom": 1.1, "centre_eV": -0.41, "lower_mark_eV": -1.9, "upper_mark_eV": -0.1}, "Si 3p": {"electrons_per_atom": 2.7, "centre_eV": -3.89, "lower_mark_eV": -8.1, "upper_mark_eV": -1.4}}, "states_at_the_fermi_level_per_eV_per_atom": 0.71, "mean_states_per_eV_per_atom_in_ranges_from_the_fermi_level": {"−1.5 to 0 eV": 0.54, "−0.3 to 0 eV": 0.95, "0 to 0.3 eV": 0.84, "0 to 1.5 eV": 2.47}, "shares_at_the_fermi_level_percent": {"Ce 4f": 45, "Ce 5d": 22, "Si 3p": 20, "the rest": 13}, "states_at_the_fermi_level_per_eV_per_atom_of_its_element": {"Ce 5d": 0.47, "Ce 4f": 0.97, "Si 3p": 0.21}}, "structure": {"origin_choice": 2, "cell": {"a": 4.159, "c": 14.102}, "sites": [["Ce", "4a", 0, 0.75, 0.125], ["Si", "8e", 0, 0.25, 0.2913]], "relaxed_in": "r²SCAN", "starting_structure": "a calculated one from the Materials Project"}, "ground_state": {"method": "r²SCAN", "program": "our DFT code", "energy_above_hull_meV_per_atom": 0, "magnetic_order": "ferromagnetic", "kind_of_order_is_decided_in_this_method": false}, "notes_on_the_results": {"notes": ["Within 1.5 eV of the Fermi level the density of states, per eV and atom and averaged over about 0.1 eV, is highest (4.83) at +1.45 eV. Within 1.5 eV of the Fermi level it is lowest (0.20) at −1.20 eV.", "The remaining notes are on the crystal's structure and ground state.", "The magnetic order is undecided, since the lowest states are too close to rank with confidence."]}, "run_times": {"this_property": ["Our DFT code, r²SCAN single point with density of states (6 atoms, 9×9×9 k-mesh, 17×17×17 k-mesh for the density of states, spin-polarised): 31 s on 16 vCPUs (AMD EPYC)."]}}